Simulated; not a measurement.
{"material": "amorphous SiO₂/largely crystalline HfO₂ with an oxide layer of Sn", "family": "dipole layers between amorphous silica and largely crystalline hafnia", "design": {"dopant": "Sn", "codopant": null, "share": 50}, "added_cations_1e14_per_cm2": {"Sn": 7.26}, "method": "Learned potentials made this structure. NEP89 quenched the two films, and PET-MAD relaxed them, and then, with every mass set to 25 u, melted the middle of the stack at 5000 K, held it at 3200 K for 4.5 ps, cooled it to 1400 K in 9 ps and then to 100 K, and relaxed it. r²SCAN at 500 eV (PAW, Γ point, dipole correction) then relaxed it for up to 12 steps, towards 0.12 eV/Å. Atoms tagged 0 stayed where the potentials put them, and those tagged 2 moved as one body. The undoped stacks' and crystalline oxides' values were calculated beforehand in the DFT code, with the same PAW files. A threshold shift is the vacuum step of a blank, which is the same stack with a layer of HfO₂, less this stack's.", "check_against_measurements": "This method missed its check: for six elements, differences between mean shifts were 0.32 V off, where 0.25 was allowed and predicting no change gives 0.44. That supports a large change's direction, and not its size. The other quantities are unchecked. No measured shift was compared for Sn.", "limits": "There is no silicon channel, gate metal or fixed charge, and the layer was put at the interface by hand. The potentials have no explicit long-range electrostatics. PET-MAD's energies favour large dipoles more than r²SCAN's do, so it probably exaggerates differences between layers. The slab's free faces can set its gap. The melt's height is fixed by an assumed volume for each oxide, which the added thickness mostly repeats.", "note": "This is one small glass. Its step scatters from glass to glass by 0.6 to 1.2 V, depending on the layer, so only the mean of many is a prediction. A state's shares are as the DFT code divides it among the atoms, and another division would give other shares.", "zero_of_the_shifts": "The blank only adds HfO₂ to HfO₂, which should shift nothing, yet its vacuum step lies 0.26 ± 0.05 V from that of the stack with no layer, for an unknown cause. So the zero of these shifts is unsure by about that much, and those from the blank were mostly more negative than the measured ones. This layer's mean shift is negative from the blank and positive from the stack with no layer, so the calculation doesn't show which way it moves a threshold.", "threshold_shift_of_all_cells_V": {"mean": -0.005, "standard_error": 0.066, "cells": 121, "mean_from_the_stack_with_no_layer": 0.246}, "r2SCAN": {"vacuum_step_hafnia_less_silica_eV": -2.39, "slab_gap_eV": 3.133, "highest_filled_state_shares": {"O": 0.96, "Si": 0.03, "Hf": 0.0, "Sn": 0.01}, "lowest_empty_state_shares": {"O": 0.6, "Si": 0.04, "Hf": 0.04, "Sn": 0.32}, "threshold_shift_V": 0.772, "largest_force_left_eV_per_angstrom": 0.096, "dopants": {"Sn": {"effective_coordination_number": 4.75, "oxygen_bond_angstrom": 2.016, "share_of_its_oxygens_on_Si": 0.52, "share_of_its_oxygens_on_Hf": 0.45}}, "Si_O_Si_bridges": 39, "oxygens_on_one_Si": 18, "O_O_bonds": 0}, "structure_from_the_learned_potentials": {"cell_angstrom": [10.5, 10.5, 29.0], "elements": "O O O O Si O Si O O O O O Si O O Si Si Si O Si Si O O O Si O Si O O Si O O O Si O O O O O Si Si O O Si O O O O O Si Si O O O O O O Si Si O Si O O O Si Si O O Si O O Si O O Hf Hf O O O O O O O O O Hf Hf O Hf O Hf Hf Hf Hf O O Hf O Hf O O O O O O O O Hf Hf O Hf Hf Hf O O O Hf O O O O O O Hf O Hf O O O O O O Hf Hf O O O Hf O O O O Hf Hf Sn Sn Sn O O O O Sn O Sn O O O O O O O Sn O Sn O Sn O O", "tags": "101100001101111010111001000011101101111100010001011101000000111001010010112112121122211212111222212212111212222211222221211211111212212111122212111111111111111111111111", "positions_angstrom": [[2.005, 2.706, 12.812], [8.443, 6.073, 7.639], [5.262, 9.456, 11.799], [4.179, 1.359, 12.442], [9.724, 2.888, 8.12], [2.887, 0.908, 7.824], [4.263, 3.494, 6.792], [10.034, 6.24, 5.629], [0.956, 9.431, 9.741], [9.776, 0.262, 11.346], [4.219, 4.968, 6.125], [10.113, 6.602, 9.983], [3.565, 1.755, 9.056], [5.058, 6.202, 10.206], [0.952, 5.679, 12.101], [7.697, 0.242, 5.65], [2.655, 1.594, 11.856], [8.454, 5.959, 6.005], [7.483, 1.606, 11.648], [0.885, 6.867, 11.02], [7.38, 5.862, 13.763], [3.634, 6.554, 7.987], [2.22, 6.694, 5.823], [9.118, 5.462, 16.386], [1.938, 1.7, 6.738], [7.77, 4.581, 5.415], [6.352, 8.117, 5.909], [4.83, 7.526, 5.765], [7.705, 5.45, 10.012], [5.176, 9.772, 10.207], [9.689, 2.975, 11.625], [3.028, 2.708, 6.036], [8.918, 8.822, 8.826], [9.059, 5.655, 9.115], [8.655, 2.882, 6.932], [9.136, 1.928, 9.346], [4.225, 8.623, 9.554], [6.644, 6.471, 15.067], [2.621, 2.134, 10.323], [8.971, 1.678, 10.978], [7.491, 9.409, 8.293], [9.236, 10.458, 5.206], [0.541, 7.594, 7.724], [0.61, 9.819, 11.281], [6.641, 9.567, 5.177], [3.904, 3.24, 8.384], [10.012, 4.357, 8.755], [6.687, 9.724, 9.639], [6.643, 8.289, 7.492], [3.816, 7.045, 9.536], [1.183, 3.495, 16.892], [7.522, 4.19, 13.991], [7.672, 0.173, 7.284], [1.844, 0.18, 11.875], [0.144, 10.117, 7.491], [0.609, 8.67, 5.322], [5.844, 3.1, 6.621], [0.024, 8.908, 8.572], [0.727, 7.261, 6.123], [7.322, 1.73, 5.098], [2.664, 8.28, 14.977], [2.917, 9.689, 14.172], [2.353, 6.89, 10.278], [1.306, 0.767, 5.566], [0.179, 10.134, 5.861], [6.31, 5.405, 10.903], [0.671, 2.4, 7.539], [6.654, 6.112, 12.345], [3.73, 6.478, 6.39], [7.495, 7.1, 5.363], [4.67, 0.75, 9.697], [7.357, 3.101, 6.004], [7.597, 5.381, 19.992], [10.359, 2.528, 16.663], [7.462, 7.14, 23.474], [1.252, 3.605, 19.831], [7.643, 0.081, 17.829], [8.61, 1.89, 23.902], [7.802, 2.056, 16.222], [8.936, 3.642, 22.089], [7.643, 8.956, 19.915], [10.325, 8.874, 20.215], [3.359, 5.387, 23.9], [0.962, 3.638, 21.896], [0.923, 8.89, 23.855], [1.164, 0.155, 19.774], [6.253, 0.655, 16.269], [8.611, 8.888, 23.902], [6.639, 3.593, 19.797], [6.21, 3.642, 21.89], [3.663, 8.892, 18.52], [3.859, 1.767, 18.61], [1.219, 7.124, 19.808], [7.462, 3.64, 23.476], [3.365, 8.894, 23.899], [6.169, 8.892, 23.844], [4.801, 8.892, 22.369], [5.095, 1.709, 20.241], [10.053, 8.891, 22.38], [3.364, 1.891, 23.898], [3.772, 7.227, 14.38], [3.681, 3.64, 22.081], [10.238, 0.115, 18.288], [2.712, 7.071, 18.437], [2.302, 8.912, 20.036], [3.686, 7.141, 22.089], [10.311, 2.04, 19.996], [4.801, 1.892, 22.369], [7.465, 0.139, 23.476], [0.92, 1.892, 23.857], [10.053, 1.891, 22.381], [2.215, 3.639, 23.479], [6.454, 0.068, 19.74], [2.608, 0.154, 18.274], [8.934, 7.144, 22.084], [6.165, 5.391, 23.846], [2.215, 7.14, 23.48], [6.212, 7.139, 21.888], [0.964, 7.143, 21.895], [5.235, 7.284, 18.031], [3.685, 0.143, 22.082], [2.463, 5.189, 19.975], [4.833, 3.784, 13.778], [2.22, 0.14, 23.481], [7.892, 7.116, 18.244], [6.532, 7.195, 19.75], [6.073, 1.111, 14.183], [7.6, 1.767, 19.798], [2.391, 1.889, 20.128], [0.917, 5.395, 23.848], [2.083, 3.79, 15.588], [8.607, 5.393, 23.899], [4.798, 5.39, 22.371], [3.96, 5.474, 18.609], [6.169, 1.893, 23.843], [5.111, 5.645, 20.214], [10.344, 5.377, 20.256], [9.133, 5.524, 18.53], [5.055, 8.876, 20.152], [8.938, 0.14, 22.09], [0.963, 0.139, 21.9], [6.212, 0.14, 21.89], [9.098, 8.841, 18.341], [10.049, 5.394, 22.375], [4.065, 3.668, 15.514], [8.784, 3.638, 15.513], [5.087, 7.294, 15.891], [10.428, 7.214, 18.266], [8.864, 6.562, 13.728], [2.381, 3.084, 17.962], [5.03, 3.629, 18.588], [9.781, 7.146, 15.368], [0.52, 4.522, 17.996], [6.061, 2.615, 12.691], [9.113, 8.677, 16.321], [5.883, 3.872, 11.173], [8.249, 3.652, 18.293], [5.696, 9.363, 15.342], [10.334, 4.108, 14.451], [4.358, 5.349, 16.544], [5.154, 0.085, 18.099], [4.757, 10.141, 13.549], [1.158, 7.701, 15.039], [0.496, 3.904, 12.669], [3.383, 8.519, 16.475], [9.004, 1.734, 18.212], [4.641, 1.984, 16.494], [0.564, 8.277, 11.859]]}, "structure_after_r2SCAN": {"cell_angstrom": [10.5, 10.5, 29.0], "elements": "O O O O Si O Si O O O O O Si O O Si Si Si O Si Si O O O Si O Si O O Si O O O Si O O O O O Si Si O O Si O O O O O Si Si O O O O O O Si Si O Si O O O Si Si O O Si O O Si O O Hf Hf O O O O O O O O O Hf Hf O Hf O Hf Hf Hf Hf O O Hf O Hf O O O O O O O O Hf Hf O Hf Hf Hf O O O Hf O O O O O O Hf O Hf O O O O O O Hf Hf O O O Hf O O O O Hf Hf Sn Sn Sn O O O O Sn O Sn O O O O O O O Sn O Sn O Sn O O", "tags": "101100001101111010111001000011101101111100010001011101000000111001010010112112121122211212111222212212111212222211222221211211111212212111122212111111111111111111111111", "positions_angstrom": [[2.035, 2.656, 12.81], [8.443, 6.073, 7.639], [5.256, 9.444, 11.739], [4.234, 1.408, 12.344], [9.724, 2.888, 8.12], [2.887, 0.908, 7.824], [4.263, 3.494, 6.792], [10.034, 6.24, 5.629], [0.976, 9.41, 9.73], [9.847, 0.274, 11.354], [4.219, 4.968, 6.125], [10.152, 6.606, 9.982], [3.558, 1.766, 9.039], [5.079, 6.245, 10.147], [1.06, 5.686, 12.069], [7.697, 0.242, 5.65], [2.688, 1.592, 11.806], [8.454, 5.959, 6.005], [7.546, 1.615, 11.591], [0.93, 6.882, 11.001], [7.45, 5.932, 13.612], [3.634, 6.554, 7.987], [2.22, 6.694, 5.823], [9.208, 5.602, 16.174], [1.938, 1.7, 6.738], [7.77, 4.581, 5.415], [6.352, 8.117, 5.909], [4.83, 7.526, 5.765], [7.743, 5.483, 9.989], [5.177, 9.793, 10.154], [9.743, 2.986, 11.587], [3.028, 2.708, 6.036], [8.919, 8.823, 8.838], [9.091, 5.672, 9.097], [8.655, 2.882, 6.932], [9.174, 1.902, 9.327], [4.234, 8.66, 9.484], [6.762, 6.559, 14.934], [2.604, 2.168, 10.294], [9.039, 1.676, 10.947], [7.491, 9.409, 8.293], [9.236, 10.458, 5.206], [0.541, 7.594, 7.724], [0.662, 9.815, 11.265], [6.641, 9.567, 5.177], [3.904, 3.24, 8.384], [10.012, 4.357, 8.755], [6.697, 9.758, 9.631], [6.643, 8.289, 7.492], [3.832, 7.083, 9.503], [1.275, 3.596, 16.639], [7.591, 4.275, 13.864], [7.672, 0.173, 7.284], [1.934, 0.153, 11.805], [0.144, 10.117, 7.491], [0.609, 8.67, 5.322], [5.844, 3.1, 6.621], [0.024, 8.908, 8.572], [0.727, 7.261, 6.123], [7.322, 1.73, 5.098], [2.741, 8.394, 14.799], [2.962, 9.862, 14.107], [2.392, 6.941, 10.268], [1.306, 0.767, 5.566], [0.179, 10.134, 5.861], [6.327, 5.441, 10.814], [0.671, 2.4, 7.539], [6.642, 6.157, 12.25], [3.73, 6.478, 6.39], [7.495, 7.1, 5.363], [4.67, 0.78, 9.687], [7.357, 3.101, 6.004], [7.745, 5.492, 19.745], [10.47, 2.601, 16.471], [7.615, 7.264, 23.214], [1.384, 3.722, 19.566], [7.788, 0.168, 17.616], [8.763, 2.014, 23.642], [7.912, 2.124, 16.025], [9.089, 3.765, 21.829], [7.788, 9.074, 19.69], [10.474, 8.988, 19.955], [3.512, 5.51, 23.639], [1.115, 3.761, 21.636], [1.076, 9.013, 23.594], [1.314, 0.277, 19.515], [6.37, 0.739, 16.061], [8.764, 9.012, 23.642], [6.763, 3.726, 19.532], [6.363, 3.766, 21.629], [3.802, 9.015, 18.294], [3.991, 1.888, 18.357], [1.349, 7.248, 19.555], [7.615, 3.764, 23.215], [3.518, 9.018, 23.638], [6.322, 9.015, 23.583], [4.954, 9.016, 22.108], [5.246, 1.847, 19.982], [10.206, 9.014, 22.12], [3.518, 2.014, 23.638], [3.881, 7.41, 14.138], [3.834, 3.764, 21.821], [10.378, 0.233, 18.049], [2.863, 7.189, 18.247], [2.445, 9.046, 19.797], [3.839, 7.265, 21.829], [10.441, 2.164, 19.745], [4.954, 2.016, 22.108], [7.618, 0.263, 23.215], [1.074, 2.016, 23.596], [10.206, 2.015, 22.121], [2.368, 3.763, 23.218], [6.605, 0.185, 19.5], [2.75, 0.272, 18.025], [9.087, 7.267, 21.823], [6.318, 5.515, 23.586], [2.368, 7.264, 23.219], [6.365, 7.263, 21.627], [1.117, 7.267, 21.635], [5.372, 7.382, 17.794], [3.838, 0.267, 21.822], [2.615, 5.272, 19.726], [4.915, 3.865, 13.582], [2.372, 0.264, 23.22], [8.032, 7.245, 18.015], [6.675, 7.314, 19.5], [6.153, 1.169, 14.025], [7.74, 1.903, 19.536], [2.534, 2.014, 19.877], [1.07, 5.518, 23.587], [2.17, 3.908, 15.34], [8.76, 5.517, 23.638], [4.952, 5.514, 22.11], [4.092, 5.586, 18.37], [6.322, 2.017, 23.582], [5.27, 5.735, 19.96], [10.496, 5.503, 20.0], [9.269, 5.649, 18.29], [5.206, 8.996, 19.906], [9.091, 0.264, 21.829], [1.116, 0.263, 21.639], [6.366, 0.263, 21.629], [9.235, 8.959, 18.094], [10.202, 5.517, 22.114], [4.133, 3.761, 15.3], [8.837, 3.758, 15.373], [5.176, 7.392, 15.666], [10.569, 7.33, 18.01], [8.927, 6.642, 13.518], [2.488, 3.178, 17.698], [5.173, 3.75, 18.306], [9.874, 7.251, 15.123], [0.639, 4.64, 17.738], [6.11, 2.648, 12.535], [9.233, 8.794, 16.073], [5.925, 3.891, 11.026], [8.366, 3.776, 18.002], [5.8, 9.431, 15.175], [10.402, 4.172, 14.338], [4.408, 5.467, 16.295], [5.291, 0.203, 17.868], [4.798, 10.208, 13.446], [1.262, 7.761, 14.859], [0.588, 3.908, 12.581], [3.478, 8.584, 16.289], [9.137, 1.838, 17.969], [4.744, 2.084, 16.264], [0.603, 8.282, 11.863]]}, "run_times": ["melt and quench of 2 cells with the learned potential PET-MAD, 64 runs (168 atoms): 2,210 to 6,397 s each on 4 vCPUs (AMD EPYC, Intel Xeon).", "r²SCAN relaxation, 126 runs (168 atoms): 108 to 1,826 s each on 16 vCPUs (AMD EPYC, Intel Xeon).", "HSE06 single point, 4 runs (168 atoms): 455 to 894 s each on 16 vCPUs (AMD EPYC, Intel Xeon)."]}